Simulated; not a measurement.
{"material": "ZrO2 with Ge on 3.12% of the cation sites and uncompensated vacancies on 1.56% of the O sites, stress-free", "series": ["ZrO2 with 1 Ge on cation sites and n uncompensated anion vacancies, in a cell of 32 formula units, stress-free: the number n changes", "Fluorite oxides with 1 Ge on cation sites and 1 uncompensated anion vacancy, in a cell of 32 formula units, stress-free: the host changes", "ZrO2 with 1 X on cation sites and 1 uncompensated anion vacancy, in a cell of 32 formula units, stress-free: the element X changes", "ZrO2 with n Ge on cation sites and 1 uncompensated anion vacancy, in a cell of 32 formula units, stress-free: the number n changes"], "method": "Plane-wave PAW DFT in our DFT code, with static nuclei, in a neutral periodic cell of 32 formula units, Zr31GeO63. Structures were searched with the learned potential PET-MAD, which also proposed the steps, and relaxed on r²SCAN+rVV10's forces at the k-point (¼, ¼, ¼). Values in r²SCAN, PBEsol and LDA are each relaxed again in that functional, on its own lattice, and HSE06's are single points on the r²SCAN+rVV10 structures. Energies, gaps and charges are taken on four k-points that include Γ, after a search for lower electronic states, which also tries spin in the main method, and in the others if the gap is narrow. A gap is between the last filled and the first empty level there, a defect's included. The smooth cutoff is centred at 570 eV, or 510 eV in HSE06. The cell's edges are free and its angles held, but for the monoclinic phase's own. The polar phase's long axis is a, its polar and spacer layers alternate along b, and its polar axis is c. Space groups are those of the pure oxides. Each phase was tested for a plateau by relaxing its atoms further, towards 0.001 eV/Å, and then its cell if they moved, and any fall of over 0.5 meV per formula unit was kept. The cations are in one fixed quasi-random arrangement. Coordinations are Hoppe's effective ones, with their weighted bond lengths. Uncompensated vacancies were put in one at a time, and r²SCAN+rVV10 tried each on every distinct site of each stress-free phase. The search for the tetragonal phase leans against forms in which Hf and Zr lose their eighth bond, and of two searches for a sevenfold phase, one that keeps it whole is preferred to one that half collapses. Two cells' levels are lined up by the mean electrostatic potential at their O atoms. There is no vibrational, surface or interface energy.", "known_errors": ["The checks against measurements give mean differences, for r²SCAN+rVV10 unless another method is named. Our marks were set beforehand. A value's is in brackets, and changes between compositions or stresses have to be within 50% of their size, with 80% going the right way.", "The polar phase's lattice constants, against measured ones of HfO2 with Ce, Y or Zr and of ZrO2: 0.6% off on 16 values (mark 1%). This met our marks.", "The HSE06 gap, against a film of Hf0.5Zr0.5O2: 6% too high on 1 value (mark 10%). This met our marks.", "The tetragonal phase's energy over the monoclinic's at 0 K, against the heats of that change in hot HfO2 and ZrO2: 28% too high on 2 values (mark 30%); the change is 98% off. This missed our marks.", "Whether the dopants with which one lab found a high remanent polarisation (Y, La, Sr, Ba, Nd, Sm and Er) favour polar over monoclinic HfO2, at 6.25%, more than those with a low one (Al, Ga, In, Mg, Co and Ni): 42 of 42 pairs go the right way. This met our marks. The order within either group wasn't tested.", "Which way HfO2's phases move with more Y, Sr, Ba, Mg or Ce, against experiment: 5 of 6 go the right way. This met our marks. The wrong one is Mg's.", "Other dopants weren't checked, nor the effects of vacancies or strain.", "VASP's r²SCAN+rVV10 differs by 6% on 23 energies (of 36 meV per formula unit on average).", "In undoped crystals, on 33 energies (of 47 meV per formula unit on average), the differences from the RPA are 6% for r²SCAN+rVV10, 33% for r²SCAN, 13% for PBEsol, 35% for LDA and 50% for HSE06.", "A doped cell's stress-free phases are searched twice, the second time harder. So a lower form may remain.", "Another quasi-random arrangement of the dopants changed 84 energies between phases by 24% on average, and 28 meV per formula unit at most."], "energy_over_the_polar_phase_meV_per_formula_unit": {"monoclinic (P2₁/c)": {"r²SCAN+rVV10": -23.3, "r²SCAN": -39.2, "PBEsol": -41.4, "LDA": -28.6, "HSE06": -51.0, "methods_agree_on_the_sign": "yes"}, "antipolar orthorhombic (Pbca)": {"r²SCAN+rVV10": -6.6, "r²SCAN": -3.2, "PBEsol": -5.2, "LDA": -6.9, "HSE06": -1.0, "methods_agree_on_the_sign": "too close to tell"}, "tetragonal (P4₂/nmc)": {"r²SCAN+rVV10": 6.7, "r²SCAN": 11.9, "PBEsol": 9.5, "LDA": -7.8, "HSE06": 13.9, "methods_agree_on_the_sign": "no"}}, "lowest_of_these": {"r²SCAN+rVV10": "monoclinic", "r²SCAN": "monoclinic", "PBEsol": "monoclinic", "LDA": "monoclinic", "HSE06": "monoclinic"}, "changes": {"from": "ZrO2 with Ge on 3.12% of the cation sites, stress-free", "the monoclinic (P2₁/c) phase's energy over the polar phase's, in meV per formula unit": {"r²SCAN+rVV10": 7.6, "r²SCAN": 7.4, "PBEsol": 7.9, "LDA": 8.5, "HSE06": 8.2, "methods_agree_on_the_sign": "yes"}, "the antipolar orthorhombic (Pbca) phase's energy over the polar phase's, in meV per formula unit": {"r²SCAN+rVV10": -7.2, "r²SCAN": -9.8, "PBEsol": -6.7, "LDA": -4.4, "HSE06": -11.8, "methods_agree_on_the_sign": "yes"}, "the tetragonal (P4₂/nmc) phase's energy over the polar phase's, in meV per formula unit": {"r²SCAN+rVV10": 8.9, "r²SCAN": 9.6, "PBEsol": 9.3, "LDA": 10.1, "HSE06": 10.3, "methods_agree_on_the_sign": "yes"}, "the polar phase's gap, in eV": {"r²SCAN+rVV10": -1.38, "r²SCAN": -1.35, "PBEsol": -1.15, "LDA": -1.24, "HSE06": -1.77, "methods_agree_on_the_sign": "yes"}, "the polar phase's last filled and first empty levels, in eV": {"HSE06": [1.44, -0.33]}}, "phases": {"polar orthorhombic (Pca2₁)": {"search": "The last vacancy had 64 distinct sites, and r²SCAN+rVV10 refined 6.", "r²SCAN+rVV10": {"a_b_c_A": [5.279, 5.053, 5.095], "volume_per_cation_site_A3": 33.98, "by_element": {"Ge": {"coordination": 3.4, "bond_A": 2.013, "bader_charge_e": 1.36}, "Zr": {"coordination": 6.7, "bond_A": 2.143, "bader_charge_e": 2.69}, "O": {"coordination": 3.4, "bond_A": 2.139, "bader_charge_e": -1.34}}, "mean_anion_shifts_from_fluorite_A": {"tetragonal_along_a": 0.354, "polar_along_c": 0.266, "antipolar_along_c": 0.284}, "rms_shift_from_the_pure_phase_A": 0.1}, "r²SCAN": {"a_b_c_A": [5.294, 5.066, 5.111]}, "PBEsol": {"a_b_c_A": [5.264, 5.044, 5.082]}, "LDA": {"a_b_c_A": [5.219, 5.009, 5.041]}, "gap_eV": {"r²SCAN+rVV10": 2.95, "r²SCAN": 3.0, "PBEsol": 2.56, "LDA": 2.49, "HSE06": 3.69}, "lowest_sites_found": [{"what": "anion vacancy", "bonded_sites": ["Ge", "Zr", "Zr"], "nearest_dopant_A": 2.0}]}, "monoclinic (P2₁/c)": {"search": "The last vacancy had 64 distinct sites, and r²SCAN+rVV10 refined 6.", "r²SCAN+rVV10": {"a_b_c_A": [5.298, 5.124, 5.238], "angles_deg": [90.0, 90.0, 99.0], "volume_per_cation_site_A3": 35.11, "by_element": {"Ge": {"coordination": 3.0, "bond_A": 1.962, "bader_charge_e": 1.37}, "Zr": {"coordination": 6.6, "bond_A": 2.139, "bader_charge_e": 2.68}, "O": {"coordination": 3.4, "bond_A": 2.136, "bader_charge_e": -1.34}}}, "r²SCAN": {"a_b_c_A": [5.337, 5.15, 5.232], "angles_deg": [90.0, 90.0, 99.2]}, "PBEsol": {"a_b_c_A": [5.3, 5.125, 5.218], "angles_deg": [90.0, 90.0, 99.5]}, "LDA": {"a_b_c_A": [5.246, 5.083, 5.187], "angles_deg": [90.0, 90.0, 99.4]}, "gap_eV": {"r²SCAN+rVV10": 2.79, "r²SCAN": 2.83, "PBEsol": 2.39, "LDA": 2.33, "HSE06": 3.5}, "last_filled_and_first_empty_levels'_shifts_from_the_polar_phase_eV": {"HSE06": [0.09, -0.1]}, "lowest_sites_found": [{"what": "anion vacancy", "bonded_sites": ["Ge", "Zr", "Zr"], "nearest_dopant_A": 2.1}]}, "antipolar orthorhombic (Pbca)": {"search": "The last vacancy had 64 distinct sites, and r²SCAN+rVV10 refined 6.", "r²SCAN+rVV10": {"a_b_c_A": [5.268, 5.027, 5.098], "volume_per_cation_site_A3": 33.75, "by_element": {"Ge": {"coordination": 3.3, "bond_A": 2.007, "bader_charge_e": 1.36}, "Zr": {"coordination": 6.7, "bond_A": 2.146, "bader_charge_e": 2.69}, "O": {"coordination": 3.4, "bond_A": 2.142, "bader_charge_e": -1.34}}}, "r²SCAN": {"a_b_c_A": [5.278, 5.041, 5.112]}, "PBEsol": {"a_b_c_A": [5.255, 5.018, 5.086]}, "LDA": {"a_b_c_A": [5.216, 4.982, 5.045]}, "gap_eV": {"r²SCAN+rVV10": 2.96, "r²SCAN": 2.98, "PBEsol": 2.59, "LDA": 2.52, "HSE06": 3.71}, "last_filled_and_first_empty_levels'_shifts_from_the_polar_phase_eV": {"HSE06": [-0.01, 0.0]}, "lowest_sites_found": [{"what": "anion vacancy", "bonded_sites": ["Ge", "Zr", "Zr"], "nearest_dopant_A": 2.0}]}, "tetragonal (P4₂/nmc)": {"search": "The last vacancy had 12 distinct sites, and r²SCAN+rVV10 refined 6.", "r²SCAN+rVV10": {"a_b_c_A": [5.197, 5.08, 5.08], "volume_per_cation_site_A3": 33.53, "by_element": {"Ge": {"coordination": 3.1, "bond_A": 1.938, "bader_charge_e": 1.34}, "Zr": {"coordination": 6.6, "bond_A": 2.148, "bader_charge_e": 2.69}, "O": {"coordination": 3.3, "bond_A": 2.145, "bader_charge_e": -1.35}}, "rms_shift_from_the_pure_phase_A": 0.13, "share_of_Hf_and_Zr_with_eight_bonds_of_those_that_vacancies_allow": 1.0}, "r²SCAN": {"a_b_c_A": [5.225, 5.091, 5.092]}, "PBEsol": {"a_b_c_A": [5.172, 5.069, 5.069]}, "LDA": {"a_b_c_A": [5.099, 5.032, 5.032]}, "gap_eV": {"r²SCAN+rVV10": 3.15, "r²SCAN": 3.18, "PBEsol": 2.73, "LDA": 2.64, "HSE06": 3.93}, "last_filled_and_first_empty_levels'_shifts_from_the_polar_phase_eV": {"HSE06": [0.21, 0.44]}, "lowest_sites_found": [{"what": "anion vacancy", "bonded_sites": ["Ge", "Zr", "Zr", "Zr"], "nearest_dopant_A": 2.1}]}, "non-polar orthorhombic (Pbcn)": {"not_found": "The Pbcn phase wasn't found with fewer vacancies, so there was no cell to put these in."}}, "r²SCAN+rVV10_structure_of_the_polar_phase": {"cell_A": [[10.558, 0.0, 0.0], [0.0, 10.106, 0.0], [0.0, 0.0, 10.19]], "fractional_positions": {"Ge": "0.0100 0.9915 0.0341", "Zr": "0.0180 0.0106 0.4949; 0.9849 0.2407 0.2439; 0.9855 0.2403 0.7505; 0.0166 0.5147 0.9991; 0.0166 0.5033 0.4995; 0.9833 0.7360 0.2554; 0.9913 0.7391 0.7353; 0.2365 0.0097 0.2478; 0.2315 0.0118 0.7531; 0.2623 0.2400 0.9944; 0.2664 0.2408 0.4977; 0.2346 0.5086 0.2482; 0.2362 0.5079 0.7503; 0.2667 0.7453 0.9982; 0.2683 0.7442 0.5002; 0.5161 0.0108 0.9980; 0.5169 0.0102 0.4999; 0.4835 0.2417 0.2481; 0.4851 0.2419 0.7477; 0.5116 0.5079 0.9980; 0.5162 0.5082 0.5013; 0.4831 0.7411 0.2511; 0.4854 0.7439 0.7490; 0.7345 0.0111 0.2470; 0.7380 0.0133 0.7474; 0.7648 0.2433 0.9967; 0.7680 0.2417 0.4976; 0.7337 0.5050 0.2516; 0.7375 0.5104 0.7524; 0.7518 0.7412 0.0100; 0.7650 0.7437 0.5016", "O": "0.1269 0.1327 0.1143; 0.1188 0.1463 0.3682; 0.1335 0.1432 0.6176; 0.1288 0.1634 0.8633; 0.0665 0.4106 0.1765; 0.1845 0.4094 0.4290; 0.0686 0.4118 0.6796; 0.1862 0.4191 0.9339; 0.1325 0.6492 0.1257; 0.1156 0.6412 0.3761; 0.1363 0.6445 0.6234; 0.1134 0.6521 0.8737; 0.0644 0.9105 0.1966; 0.1867 0.9115 0.4308; 0.0676 0.9114 0.6790; 0.1938 0.9106 0.9290; 0.3831 0.1058 0.1227; 0.3676 0.1055 0.3738; 0.3851 0.1080 0.6239; 0.3699 0.1055 0.8739; 0.3127 0.3368 0.1818; 0.4352 0.3407 0.4294; 0.3182 0.3427 0.6777; 0.4317 0.3413 0.9275; 0.3833 0.6047 0.1258; 0.3653 0.6068 0.3753; 0.3861 0.6075 0.6250; 0.3655 0.6089 0.8741; 0.3175 0.8405 0.1813; 0.4360 0.8412 0.4298; 0.3191 0.8424 0.6797; 0.4418 0.8389 0.9319; 0.6327 0.1450 0.1233; 0.6169 0.1437 0.3728; 0.6352 0.1474 0.6232; 0.6133 0.1447 0.8742; 0.5653 0.4089 0.1782; 0.6830 0.4088 0.4284; 0.5695 0.4128 0.6824; 0.6840 0.4145 0.9300; 0.6304 0.6417 0.1284; 0.6152 0.6443 0.3772; 0.6376 0.6448 0.6281; 0.6138 0.6447 0.8777; 0.5705 0.9063 0.1762; 0.6858 0.9109 0.4292; 0.5695 0.9113 0.6792; 0.6971 0.9136 0.9308; 0.8816 0.1065 0.1222; 0.8686 0.1048 0.3716; 0.8856 0.1069 0.6200; 0.8552 0.1275 0.8628; 0.8166 0.3396 0.1796; 0.9347 0.3396 0.4242; 0.8185 0.3476 0.6711; 0.9294 0.3561 0.9228; 0.8806 0.6053 0.1260; 0.8639 0.6056 0.3767; 0.8867 0.6057 0.6251; 0.8681 0.6400 0.8781; 0.8199 0.8411 0.1789; 0.9358 0.8364 0.4365; 0.8218 0.8428 0.6840"}}, "run_times": ["one phase's search with PET-MAD, and its r²SCAN+rVV10 relaxations in our DFT code, 5 runs (96 atoms): 170 to 250 s each on 4 vCPUs (AMD EPYC).", "one phase's search with PET-MAD, and its r²SCAN+rVV10 relaxations in our DFT code, 5 runs (96 atoms): 136 to 224 s each on 8 vCPUs (AMD EPYC).", "r²SCAN+rVV10 single points in our DFT code with a vacancy on each distinct site, and relaxations with steps from PET-MAD, 4 runs (95 atoms): 996 to 1,952 s each on 8 vCPUs (AMD EPYC).", "tighter r²SCAN+rVV10 relaxations of the phases in our DFT code, 4 runs (95 atoms): 62 to 101 s each on 8 vCPUs (AMD EPYC, Intel Xeon).", "r²SCAN+rVV10 single points in our DFT code, with a search for lower electronic states and Bader charges (95 atoms): 891 s on 8 vCPUs (AMD EPYC).", "the phases, bands and saddle relaxed again in r²SCAN, in our DFT code, with steps from PET-MAD (95 atoms): 1,550 s on 8 vCPUs (AMD EPYC).", "tighter r²SCAN relaxations of the phases in our DFT code (95 atoms): 162 s on 8 vCPUs (AMD EPYC).", "r²SCAN single points in our DFT code, with a search for lower electronic states (95 atoms): 453 s on 8 vCPUs (AMD EPYC).", "the phases, bands and saddle relaxed again in PBEsol, in our DFT code, with steps from PET-MAD (95 atoms): 1,359 s on 8 vCPUs (AMD EPYC).", "tighter PBEsol relaxations of the phases in our DFT code (95 atoms): 108 s on 8 vCPUs (AMD EPYC).", "PBEsol single points in our DFT code, with a search for lower electronic states (95 atoms): 102 s on 8 vCPUs (AMD EPYC).", "the phases, bands and saddle relaxed again in LDA, in our DFT code, with steps from PET-MAD (95 atoms): 1,385 s on 8 vCPUs (AMD EPYC).", "tighter LDA relaxations of the phases in our DFT code (95 atoms): 96 s on 8 vCPUs (AMD EPYC).", "LDA single points in our DFT code, with a search for lower electronic states (95 atoms): 110 s on 8 vCPUs (AMD EPYC).", "HSE06 single points in our DFT code, with a search for lower electronic states, 2 runs (95 atoms): 12 to 54 s each on one H100."]}